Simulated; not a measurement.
{"material": "amorphous Sr₀.₆Ta₀.₄O₁.₆ on 4H-SiC", "family": "amorphous insulators on GaN and silicon carbide", "design": {"channel": "4H-SiC", "host": "Sr", "guest": "Ta", "share": 0.4, "nitrogen": 0}, "what": "one periodic stack of partly crystallised Sr₀.₆Ta₀.₄O₁.₆ and 4H-SiC(0001), with two interfaces", "formula": "Sr21Ta14C120H24O68Si120", "method": "Quenched from the melt with the learned potential PET-MAD, and partly relaxed in r²SCAN with the channel's inner planes held. The barriers use this stack's line-up, HSE06 edges for the channel, and dielectric-dependent PBE0 edges for the vibrating glass. The channel is two mirrored halves, whose backs are capped with hydrogen and face each other across a gap.", "check_against_measurements": {"summary": "Barriers for holes were compared with 18 photoemission values from three groups, mostly of simple oxides on GaN. A change of insulator within one group's values was 0.63 eV off, against 1.03 eV for predicting no change, but among the metal oxides alone it was hardly better than predicting no change. Barriers for electrons failed the same check (1.6 eV off, no better than no change), and oxynitrides, the interface's own dipole and the other properties are unchecked.", "properties": {"barrier for holes": {"bar": "missed, with an error in a change of 0.63 eV, where 0.5 was allowed and predicting no change gives 1.03", "least_change_taken_as_resolved": "0.65 eV"}}, "failed": {"barrier for electrons": "an error in a change of 1.63 eV, against a bar of 0.50 and 1.60 for predicting no change"}}, "known_limit": "Against 12 measured cases on GaN and SiC, ten of this method's conduction edges were within about 0.8 eV, as often high as low. MgO's was about 3 eV too low, and that of an oxide of Al and Ti 1.5 eV too high. So a change in the barrier for electrons between insulators was no better than predicting none.", "caveats": ["By our own rule, a cell is partly crystallised if its cations' strongest Bragg peak is over half a perfect crystal's. Glassy ones have 0.15 to 0.4 of it, and some lie between.", "The hybrid's gaps of these glasses can miss those of real films by about 2 eV either way. Silica's is 9.9 eV against a measured 8.9 (Afanas'ev and Stesmans, 2000), and MgO's barriers on GaN are 2.3 eV for holes and 0.1 for electrons, against a measured 1.2 and 2.8 (Supardan and colleagues, 2019)."], "quench_ps": 14.1, "partly_crystallised": true, "strongest_bragg_peak_of_the_cations": 0.536, "barriers_ev": {"electrons": 0.166, "holes": 2.858}, "r2scan_gap_at_one_k_point_ev": 1.626, "largest_force_left_ev_angstrom": 0.046, "structure_from_learned_potential": {"lattice_angstrom": [[9.228, 5.328, 0.0], [-9.228, 5.328, 0.0], [0.0, 0.0, 46.083]], "sites_fractional": [["Si", 0.0016, 0.5022, 0.5963], ["Si", 0.1692, 0.8335, 0.5969], ["Si", 0.9957, 0.9995, 0.595], ["Si", 0.1621, 0.3312, 0.5928], ["Si", 0.3445, 0.6662, 0.5946], ["Si", 0.3254, 0.1644, 0.5955], ["Si", 0.496, 0.4995, 0.5863], ["Si", 0.6668, 0.8387, 0.5944], ["Si", 0.4981, 0.9973, 0.5955], ["Si", 0.6645, 0.3318, 0.5975], ["Si", 0.8254, 0.6594, 0.5965], ["Si", 0.831, 0.1675, 0.5933], ["C", 0.172, 0.6678, 0.5824], ["C", 0.3313, 0.0017, 0.5817], ["C", 0.1622, 0.1638, 0.5806], ["C", 0.3288, 0.4953, 0.5789], ["C", 0.5024, 0.8348, 0.5801], ["C", 0.4969, 0.3312, 0.5822], ["C", 0.6639, 0.6681, 0.5812], ["C", 0.8331, 0.0009, 0.5802], ["C", 0.664, 0.1676, 0.5814], ["C", 0.8309, 0.4979, 0.5821], ["C", 0.9964, 0.8302, 0.5832], ["C", 0.9983, 0.3346, 0.5807], ["Si", 0.1677, 0.6675, 0.541], ["Si", 0.3325, 0.9998, 0.5407], ["Si", 0.1653, 0.1652, 0.5399], ["Si", 0.3318, 0.4993, 0.5384], ["Si", 0.5004, 0.8343, 0.5399], ["Si", 0.4996, 0.3318, 0.5397], ["Si", 0.6671, 0.6679, 0.5394], ["Si", 0.8333, 0.0004, 0.5397], ["Si", 0.6663, 0.1672, 0.5405], ["Si", 0.8334, 0.4994, 0.541], ["Si", 0.9997, 0.8324, 0.5412], ["Si", 0.9993, 0.3337, 0.54], ["C", 0.1667, 0.5, 0.5265], ["C", 0.3333, 0.8333, 0.5265], ["C", 0.1667, 1.0, 0.5265], ["C", 0.3333, 0.3333, 0.5265], ["C", 0.5, 0.6667, 0.5265], ["C", 0.5, 0.1667, 0.5265], ["C", 0.6667, 0.5, 0.5265], ["C", 0.8333, 0.8333, 0.5265], ["C", 0.6667, 1.0, 0.5265], ["C", 0.8333, 0.3333, 0.5265], ["C", 0.0, 0.6667, 0.5265], ["C", 0.0, 0.1667, 0.5265], ["Si", 0.1667, 0.5, 0.4854], ["Si", 0.3333, 0.8333, 0.4854], ["Si", 0.1667, 1.0, 0.4854], ["Si", 0.3333, 0.3333, 0.4854], ["Si", 0.5, 0.6667, 0.4854], ["Si", 0.5, 0.1667, 0.4854], ["Si", 0.6667, 0.5, 0.4854], ["Si", 0.8333, 0.8333, 0.4854], ["Si", 0.6667, 1.0, 0.4854], ["Si", 0.8333, 0.3333, 0.4854], ["Si", 0.0, 0.6667, 0.4854], ["Si", 0.0, 0.1667, 0.4854], ["C", 0.1667, 0.6667, 0.4717], ["C", 0.3333, 0.0, 0.4717], ["C", 0.1667, 0.1667, 0.4717], ["C", 0.3333, 0.5, 0.4717], ["C", 0.5, 0.8333, 0.4717], ["C", 0.5, 0.3333, 0.4717], ["C", 0.6667, 0.6667, 0.4717], ["C", 0.8333, 0.0, 0.4717], ["C", 0.6667, 0.1667, 0.4717], ["C", 0.8333, 0.5, 0.4717], ["C", 0.0, 0.8333, 0.4717], ["C", 0.0, 0.3333, 0.4717], ["Si", 0.1667, 0.6667, 0.4307], ["Si", 0.3333, 0.0, 0.4307], ["Si", 0.1667, 0.1667, 0.4307], ["Si", 0.3333, 0.5, 0.4307], ["Si", 0.5, 0.8333, 0.4307], ["Si", 0.5, 0.3333, 0.4307], ["Si", 0.6667, 0.6667, 0.4307], ["Si", 0.8333, 0.0, 0.4307], ["Si", 0.6667, 0.1667, 0.4307], ["Si", 0.8333, 0.5, 0.4307], ["Si", 0.0, 0.8333, 0.4307], ["Si", 0.0, 0.3333, 0.4307], ["C", 1.0, 0.5, 0.4172], ["C", 0.1667, 0.8333, 0.4172], ["C", 0.0, 0.0, 0.4172], ["C", 0.1667, 0.3333, 0.4172], ["C", 0.3333, 0.6667, 0.4172], ["C", 0.3333, 0.1667, 0.4172], ["C", 0.5, 0.5, 0.4172], ["C", 0.6667, 0.8333, 0.4172], ["C", 0.5, 1.0, 0.4172], ["C", 0.6667, 0.3333, 0.4172], ["C", 0.8333, 0.6667, 0.4172], ["C", 0.8333, 0.1667, 0.4172], ["Si", 1.0, 0.5, 0.3761], ["Si", 0.1667, 0.8333, 0.3761], ["Si", 0.0, 0.0, 0.3761], ["Si", 0.1667, 0.3333, 0.3761], ["Si", 0.3333, 0.6667, 0.3761], ["Si", 0.3333, 0.1667, 0.3761], ["Si", 0.5, 0.5, 0.3761], ["Si", 0.6667, 0.8333, 0.3761], ["Si", 0.5, 1.0, 0.3761], ["Si", 0.6667, 0.3333, 0.3761], ["Si", 0.8333, 0.6667, 0.3761], ["Si", 0.8333, 0.1667, 0.3761], ["C", 0.1667, 0.6667, 0.3624], ["C", 0.3333, 0.0, 0.3624], ["C", 0.1667, 0.1667, 0.3624], ["C", 0.3333, 0.5, 0.3624], ["C", 0.5, 0.8333, 0.3624], ["C", 0.5, 0.3333, 0.3624], ["C", 0.6667, 0.6667, 0.3624], ["C", 0.8333, 0.0, 0.3624], ["C", 0.6667, 0.1667, 0.3624], ["C", 0.8333, 0.5, 0.3624], ["C", 0.0, 0.8333, 0.3624], ["C", 0.0, 0.3333, 0.3624], ["H", 0.1667, 0.6667, 0.3392], ["H", 0.3333, 0.0, 0.3392], ["H", 0.1667, 0.1667, 0.3392], ["H", 0.3333, 0.5, 0.3392], ["H", 0.5, 0.8333, 0.3392], ["H", 0.5, 0.3333, 0.3392], ["H", 0.6667, 0.6667, 0.3392], ["H", 0.8333, 0.0, 0.3392], ["H", 0.6667, 0.1667, 0.3392], ["H", 0.8333, 0.5, 0.3392], ["H", 0.0, 0.8333, 0.3392], ["H", 0.0, 0.3333, 0.3392], ["Si", 0.0004, 0.5005, 0.0081], ["Si", 0.1696, 0.8368, 0.9974], ["Si", 0.999, 0.003, 0.9972], ["Si", 0.17, 0.3364, 0.9974], ["Si", 0.3355, 0.6621, 0.9989], ["Si", 0.3353, 0.1707, 0.0006], ["Si", 0.5032, 0.502, 0.0003], ["Si", 0.6637, 0.8381, 0.999], ["Si", 0.5003, 0.0036, 0.0008], ["Si", 0.6647, 0.3315, 0.0002], ["Si", 0.8362, 0.6704, 0.9979], ["Si", 0.8266, 0.1646, 0.0], ["C", 0.1687, 0.6679, 0.0126], ["C", 0.3324, 0.0016, 0.0136], ["C", 0.1661, 0.1696, 0.0125], ["C", 0.3337, 0.4981, 0.0135], ["C", 0.4952, 0.8327, 0.0137], ["C", 0.5026, 0.336, 0.0144], ["C", 0.6689, 0.6702, 0.0129], ["C", 0.8336, 0.0025, 0.0132], ["C", 0.6662, 0.1687, 0.0149], ["C", 0.8326, 0.5004, 0.0133], ["C", 0.0025, 0.8364, 0.0121], ["C", 0.0006, 0.3322, 0.0126], ["Si", 0.1681, 0.6683, 0.0549], ["Si", 0.3326, 0.0002, 0.0543], ["Si", 0.1664, 0.1672, 0.0538], ["Si", 0.3338, 0.4994, 0.0544], ["Si", 0.4992, 0.8329, 0.0543], ["Si", 0.5003, 0.3335, 0.0548], ["Si", 0.6674, 0.668, 0.054], ["Si", 0.8333, 0.9998, 0.054], ["Si", 0.6661, 0.1665, 0.0551], ["Si", 0.8323, 0.5003, 0.0552], ["Si", 0.0005, 0.8348, 0.0534], ["Si", 0.0004, 0.332, 0.055], ["C", 0.1667, 0.5, 0.0682], ["C", 0.3333, 0.8333, 0.0682], ["C", 0.1667, 1.0, 0.0682], ["C", 0.3333, 0.3333, 0.0682], ["C", 0.5, 0.6667, 0.0682], ["C", 0.5, 0.1667, 0.0682], ["C", 0.6667, 0.5, 0.0682], ["C", 0.8333, 0.8333, 0.0682], ["C", 0.6667, 1.0, 0.0682], ["C", 0.8333, 0.3333, 0.0682], ["C", 0.0, 0.6667, 0.0682], ["C", 0.0, 0.1667, 0.0682], ["Si", 0.1667, 0.5, 0.1093], ["Si", 0.3333, 0.8333, 0.1093], ["Si", 0.1667, 1.0, 0.1093], ["Si", 0.3333, 0.3333, 0.1093], ["Si", 0.5, 0.6667, 0.1093], ["Si", 0.5, 0.1667, 0.1093], ["Si", 0.6667, 0.5, 0.1093], ["Si", 0.8333, 0.8333, 0.1093], ["Si", 0.6667, 1.0, 0.1093], ["Si", 0.8333, 0.3333, 0.1093], ["Si", 0.0, 0.6667, 0.1093], ["Si", 0.0, 0.1667, 0.1093], ["C", 0.1667, 0.6667, 0.123], ["C", 0.3333, 0.0, 0.123], ["C", 0.1667, 0.1667, 0.123], ["C", 0.3333, 0.5, 0.123], ["C", 0.5, 0.8333, 0.123], ["C", 0.5, 0.3333, 0.123], ["C", 0.6667, 0.6667, 0.123], ["C", 0.8333, 0.0, 0.123], ["C", 0.6667, 0.1667, 0.123], ["C", 0.8333, 0.5, 0.123], ["C", 0.0, 0.8333, 0.123], ["C", 0.0, 0.3333, 0.123], ["Si", 0.1667, 0.6667, 0.1639], ["Si", 0.3333, 0.0, 0.1639], ["Si", 0.1667, 0.1667, 0.1639], ["Si", 0.3333, 0.5, 0.1639], ["Si", 0.5, 0.8333, 0.1639], ["Si", 0.5, 0.3333, 0.1639], ["Si", 0.6667, 0.6667, 0.1639], ["Si", 0.8333, 0.0, 0.1639], ["Si", 0.6667, 0.1667, 0.1639], ["Si", 0.8333, 0.5, 0.1639], ["Si", 0.0, 0.8333, 0.1639], ["Si", 0.0, 0.3333, 0.1639], ["C", 1.0, 0.5, 0.1775], ["C", 0.1667, 0.8333, 0.1775], ["C", 0.0, 0.0, 0.1775], ["C", 0.1667, 0.3333, 0.1775], ["C", 0.3333, 0.6667, 0.1775], ["C", 0.3333, 0.1667, 0.1775], ["C", 0.5, 0.5, 0.1775], ["C", 0.6667, 0.8333, 0.1775], ["C", 0.5, 1.0, 0.1775], ["C", 0.6667, 0.3333, 0.1775], ["C", 0.8333, 0.6667, 0.1775], ["C", 0.8333, 0.1667, 0.1775], ["Si", 1.0, 0.5, 0.2186], ["Si", 0.1667, 0.8333, 0.2186], ["Si", 0.0, 0.0, 0.2186], ["Si", 0.1667, 0.3333, 0.2186], ["Si", 0.3333, 0.6667, 0.2186], ["Si", 0.3333, 0.1667, 0.2186], ["Si", 0.5, 0.5, 0.2186], ["Si", 0.6667, 0.8333, 0.2186], ["Si", 0.5, 1.0, 0.2186], ["Si", 0.6667, 0.3333, 0.2186], ["Si", 0.8333, 0.6667, 0.2186], ["Si", 0.8333, 0.1667, 0.2186], ["C", 0.1667, 0.6667, 0.2322], ["C", 0.3333, 0.0, 0.2322], ["C", 0.1667, 0.1667, 0.2322], ["C", 0.3333, 0.5, 0.2322], ["C", 0.5, 0.8333, 0.2322], ["C", 0.5, 0.3333, 0.2322], ["C", 0.6667, 0.6667, 0.2322], ["C", 0.8333, 0.0, 0.2322], ["C", 0.6667, 0.1667, 0.2322], ["C", 0.8333, 0.5, 0.2322], ["C", 0.0, 0.8333, 0.2322], ["C", 0.0, 0.3333, 0.2322], ["H", 0.1667, 0.6667, 0.2555], ["H", 0.3333, 0.0, 0.2555], ["H", 0.1667, 0.1667, 0.2555], ["H", 0.3333, 0.5, 0.2555], ["H", 0.5, 0.8333, 0.2555], ["H", 0.5, 0.3333, 0.2555], ["H", 0.6667, 0.6667, 0.2555], ["H", 0.8333, 0.0, 0.2555], ["H", 0.6667, 0.1667, 0.2555], ["H", 0.8333, 0.5, 0.2555], ["H", 0.0, 0.8333, 0.2555], ["H", 0.0, 0.3333, 0.2555], ["Ta", 0.8146, 0.0119, 0.6569], ["O", 0.0406, 0.5465, 0.6948], ["O", 0.6477, 0.329, 0.6324], ["O", 0.1734, 0.8361, 0.6321], ["Ta", 0.6641, 0.1652, 0.9355], ["O", 0.3918, 0.2052, 0.843], ["O", 0.6943, 0.8608, 0.6297], ["Ta", 0.8489, 0.3928, 0.8403], ["O", 0.8137, 0.1754, 0.9651], ["O", 0.0054, 0.5021, 0.6311], ["O", 0.1661, 0.0408, 0.877], ["O", 0.8705, 0.9904, 0.804], ["Ta", 0.4685, 0.65, 0.8023], ["O", 0.807, 0.4872, 0.8683], ["Sr", 0.5672, 0.4817, 0.8678], ["O", 0.063, 0.8508, 0.8403], ["Sr", 0.8352, 0.3344, 0.665], ["O", 0.1722, 0.0522, 0.6842], ["O", 0.823, 0.3019, 0.9154], ["O", 0.606, 0.8983, 0.741], ["Sr", 0.6941, 0.7209, 0.9322], ["O", 0.1874, 0.8361, 0.9627], ["O", 0.7658, 0.7525, 0.8537], ["Ta", 0.2804, 0.9993, 0.8469], ["O", 0.1732, 0.6055, 0.9176], ["O", 0.2932, 0.0264, 0.7403], ["Sr", 0.1682, 0.2581, 0.8556], ["O", 0.3593, 0.9029, 0.8671], ["O", 0.5193, 0.4073, 0.7459], ["Sr", 0.8737, 0.737, 0.8055], ["O", 0.6517, 0.8491, 0.965], ["Sr", 0.3467, 0.8572, 0.7638], ["O", 0.3238, 0.5902, 0.7736], ["Ta", 0.9681, 0.6064, 0.7239], ["O", 0.9355, 0.2206, 0.7677], ["O", 0.9946, 0.1712, 0.6743], ["Sr", 0.2302, 0.6689, 0.6582], ["O", 0.1464, 0.1847, 0.7391], ["Sr", 0.9101, 0.5582, 0.9221], ["O", 0.7809, 0.8726, 0.687], ["Ta", 0.0154, 0.1092, 0.7785], ["O", 0.8412, 0.4823, 0.8066], ["Ta", 0.1312, 0.0087, 0.7255], ["O", 0.7246, 0.1931, 0.8351], ["Sr", 0.1806, 0.0085, 0.9311], ["O", 0.6776, 0.0426, 0.6785], ["O", 0.5149, 0.6629, 0.7017], ["Ta", 0.644, 0.3427, 0.7335], ["O", 0.3305, 0.6395, 0.964], ["O", 0.5795, 0.185, 0.7586], ["Sr", 0.0491, 0.4667, 0.7832], ["O", 0.6438, 0.0092, 0.913], ["O", 0.3956, 0.5373, 0.8359], ["Sr", 0.4246, 0.0719, 0.6669], ["O", 0.1647, 0.3487, 0.9615], ["O", 0.9399, 0.8065, 0.9064], ["O", 0.0438, 0.4367, 0.8381], ["O", 0.3238, 0.3572, 0.6793], ["Sr", 0.246, 0.6258, 0.8669], ["Sr", 0.9569, 0.1622, 0.9258], ["Sr", 0.6583, 0.9715, 0.8615], ["O", 0.391, 0.8494, 0.6971], ["O", 0.5143, 0.8376, 0.8107], ["O", 0.7938, 0.6446, 0.631], ["O", 0.3488, 0.3399, 0.9147], ["O", 0.9144, 0.0419, 0.875], ["O", 0.4926, 0.9826, 0.6295], ["Sr", 0.3256, 0.4423, 0.7286], ["O", 0.5029, 0.493, 0.9646], ["Sr", 0.9788, 0.8088, 0.661], ["Sr", 0.7319, 0.7353, 0.7366], ["O", 0.4314, 0.6288, 0.9064], ["O", 0.1694, 0.3293, 0.628], ["Sr", 0.3927, 0.8361, 0.9317], ["O", 0.3478, 0.1884, 0.9655], ["O", 0.8491, 0.4231, 0.7442], ["O", 0.6465, 0.4851, 0.9155], ["O", 0.5005, 0.178, 0.9192], ["Sr", 0.6942, 0.076, 0.787], ["Sr", 0.4018, 0.2182, 0.7889], ["O", 0.515, 0.025, 0.9659], ["O", 0.1763, 0.2223, 0.801], ["Ta", 0.5673, 0.8603, 0.7022], ["Ta", 0.1793, 0.212, 0.6581], ["O", 0.6601, 0.3288, 0.9645], ["O", 0.838, 0.6575, 0.9635], ["O", 0.8315, 0.1619, 0.6288], ["O", 0.6011, 0.2779, 0.6957], ["O", 0.309, 0.9735, 0.8071], ["O", 0.0021, 0.015, 0.9622], ["O", 0.7693, 0.557, 0.7105], ["O", 0.6279, 0.6499, 0.7865], ["Ta", 0.2638, 0.4936, 0.9277], ["Ta", 0.9483, 0.8852, 0.8707], ["O", 0.095, 0.678, 0.7556], ["O", 0.0133, 0.8022, 0.7127], ["O", 0.98, 0.9273, 0.7574], ["O", 0.3093, 0.1735, 0.6313], ["Ta", 0.494, 0.3425, 0.9372], ["Sr", 0.5901, 0.5001, 0.665], ["O", 0.3817, 0.6461, 0.6273], ["O", 0.9922, 0.0132, 0.6315], ["O", 0.1402, 0.3722, 0.898]]}, "structure_after_r2scan": {"lattice_angstrom": [[9.228, 5.328, 0.0], [-9.228, 5.328, 0.0], [0.0, 0.0, 46.083]], "sites_fractional": [["Si", 0.0021, 0.5022, 0.5966], ["Si", 0.1701, 0.8329, 0.5969], ["Si", 0.9976, 0.9991, 0.5947], ["Si", 0.1636, 0.3312, 0.5928], ["Si", 0.3438, 0.6656, 0.5948], ["Si", 0.3273, 0.1636, 0.5952], ["Si", 0.4967, 0.4994, 0.5865], ["Si", 0.6675, 0.8376, 0.5943], ["Si", 0.4993, 0.9962, 0.5956], ["Si", 0.6659, 0.331, 0.5976], ["Si", 0.8259, 0.6585, 0.5965], ["Si", 0.8318, 0.1665, 0.5935], ["C", 0.1716, 0.6671, 0.5824], ["C", 0.3327, 0.0008, 0.5818], ["C", 0.1638, 0.164, 0.5806], ["C", 0.3296, 0.4953, 0.579], ["C", 0.5025, 0.8337, 0.5802], ["C", 0.4983, 0.3313, 0.5824], ["C", 0.665, 0.6676, 0.5812], ["C", 0.8343, 0.0006, 0.5803], ["C", 0.665, 0.1666, 0.5816], ["C", 0.8318, 0.4974, 0.5822], ["C", 0.9972, 0.8297, 0.5833], ["C", 0.999, 0.3344, 0.5811], ["Si", 0.1677, 0.6673, 0.5411], ["Si", 0.3327, 0.9996, 0.5408], ["Si", 0.1655, 0.1652, 0.5399], ["Si", 0.332, 0.4993, 0.5385], ["Si", 0.5005, 0.834, 0.54], ["Si", 0.4999, 0.3322, 0.5397], ["Si", 0.6669, 0.6676, 0.5394], ["Si", 0.8334, 0.0003, 0.5398], ["Si", 0.6666, 0.1671, 0.5407], ["Si", 0.8336, 0.4992, 0.541], ["Si", 0.9998, 0.8322, 0.5412], ["Si", 0.9994, 0.3337, 0.5402], ["C", 0.1667, 0.5, 0.5265], ["C", 0.3333, 0.8333, 0.5265], ["C", 0.1667, 1.0, 0.5265], ["C", 0.3333, 0.3333, 0.5265], ["C", 0.5, 0.6667, 0.5265], ["C", 0.5, 0.1667, 0.5265], ["C", 0.6667, 0.5, 0.5265], ["C", 0.8333, 0.8333, 0.5265], ["C", 0.6667, 1.0, 0.5265], ["C", 0.8333, 0.3333, 0.5265], ["C", 0.0, 0.6667, 0.5265], ["C", 0.0, 0.1667, 0.5265], ["Si", 0.1667, 0.5, 0.4854], ["Si", 0.3333, 0.8333, 0.4854], ["Si", 0.1667, 1.0, 0.4854], ["Si", 0.3333, 0.3333, 0.4854], ["Si", 0.5, 0.6667, 0.4854], ["Si", 0.5, 0.1667, 0.4854], ["Si", 0.6667, 0.5, 0.4854], ["Si", 0.8333, 0.8333, 0.4854], ["Si", 0.6667, 1.0, 0.4854], ["Si", 0.8333, 0.3333, 0.4854], ["Si", 0.0, 0.6667, 0.4854], ["Si", 0.0, 0.1667, 0.4854], ["C", 0.1667, 0.6667, 0.4717], ["C", 0.3333, 0.0, 0.4717], ["C", 0.1667, 0.1667, 0.4717], ["C", 0.3333, 0.5, 0.4717], ["C", 0.5, 0.8333, 0.4717], ["C", 0.5, 0.3333, 0.4717], ["C", 0.6667, 0.6667, 0.4717], ["C", 0.8333, 0.0, 0.4717], ["C", 0.6667, 0.1667, 0.4717], ["C", 0.8333, 0.5, 0.4717], ["C", 0.0, 0.8333, 0.4717], ["C", 0.0, 0.3333, 0.4717], ["Si", 0.1667, 0.6667, 0.4307], ["Si", 0.3333, 0.0, 0.4307], ["Si", 0.1667, 0.1667, 0.4307], ["Si", 0.3333, 0.5, 0.4307], ["Si", 0.5, 0.8333, 0.4307], ["Si", 0.5, 0.3333, 0.4307], ["Si", 0.6667, 0.6667, 0.4307], ["Si", 0.8333, 0.0, 0.4307], ["Si", 0.6667, 0.1667, 0.4307], ["Si", 0.8333, 0.5, 0.4307], ["Si", 0.0, 0.8333, 0.4307], ["Si", 0.0, 0.3333, 0.4307], ["C", 1.0, 0.5, 0.4172], ["C", 0.1667, 0.8333, 0.4172], ["C", 0.0, 0.0, 0.4172], ["C", 0.1667, 0.3333, 0.4172], ["C", 0.3333, 0.6667, 0.4172], ["C", 0.3333, 0.1667, 0.4172], ["C", 0.5, 0.5, 0.4172], ["C", 0.6667, 0.8333, 0.4172], ["C", 0.5, 1.0, 0.4172], ["C", 0.6667, 0.3333, 0.4172], ["C", 0.8333, 0.6667, 0.4172], ["C", 0.8333, 0.1667, 0.4172], ["Si", 1.0, 0.5, 0.3761], ["Si", 0.1667, 0.8333, 0.3761], ["Si", 0.0, 0.0, 0.3761], ["Si", 0.1667, 0.3333, 0.3761], ["Si", 0.3333, 0.6667, 0.3761], ["Si", 0.3333, 0.1667, 0.3761], ["Si", 0.5, 0.5, 0.3761], ["Si", 0.6667, 0.8333, 0.3761], ["Si", 0.5, 1.0, 0.3761], ["Si", 0.6667, 0.3333, 0.3761], ["Si", 0.8333, 0.6667, 0.3761], ["Si", 0.8333, 0.1667, 0.3761], ["C", 0.1667, 0.6667, 0.3624], ["C", 0.3333, 0.0, 0.3624], ["C", 0.1667, 0.1667, 0.3624], ["C", 0.3333, 0.5, 0.3624], ["C", 0.5, 0.8333, 0.3624], ["C", 0.5, 0.3333, 0.3624], ["C", 0.6667, 0.6667, 0.3624], ["C", 0.8333, 0.0, 0.3624], ["C", 0.6667, 0.1667, 0.3624], ["C", 0.8333, 0.5, 0.3624], ["C", 0.0, 0.8333, 0.3624], ["C", 0.0, 0.3333, 0.3624], ["H", 0.1667, 0.6667, 0.3392], ["H", 0.3333, 0.0, 0.3392], ["H", 0.1667, 0.1667, 0.3392], ["H", 0.3333, 0.5, 0.3392], ["H", 0.5, 0.8333, 0.3392], ["H", 0.5, 0.3333, 0.3392], ["H", 0.6667, 0.6667, 0.3392], ["H", 0.8333, 0.0, 0.3392], ["H", 0.6667, 0.1667, 0.3392], ["H", 0.8333, 0.5, 0.3392], ["H", 0.0, 0.8333, 0.3392], ["H", 0.0, 0.3333, 0.3392], ["Si", 0.0004, 0.5001, 0.0078], ["Si", 0.1698, 0.8352, 0.9979], ["Si", 0.9994, 0.0013, 0.9974], ["Si", 0.1697, 0.3351, 0.998], ["Si", 0.335, 0.661, 0.9995], ["Si", 0.3359, 0.17, 0.0005], ["Si", 0.5027, 0.5008, 0.0003], ["Si", 0.6633, 0.8359, 0.9991], ["Si", 0.501, 0.0031, 0.0009], ["Si", 0.6654, 0.3309, 0.0005], ["Si", 0.836, 0.6699, 0.9985], ["Si", 0.8273, 0.1636, 0.0005], ["C", 0.1688, 0.667, 0.013], ["C", 0.3331, 0.0013, 0.0135], ["C", 0.1664, 0.1683, 0.0124], ["C", 0.3341, 0.4971, 0.0136], ["C", 0.4957, 0.8324, 0.0137], ["C", 0.5027, 0.3353, 0.0143], ["C", 0.6682, 0.6688, 0.013], ["C", 0.8336, 0.0007, 0.0131], ["C", 0.6667, 0.1679, 0.015], ["C", 0.8328, 0.4999, 0.0134], ["C", 0.0027, 0.8354, 0.0122], ["C", 0.0005, 0.3318, 0.0127], ["Si", 0.1677, 0.6678, 0.055], ["Si", 0.3327, 0.0002, 0.0543], ["Si", 0.1666, 0.1669, 0.0538], ["Si", 0.3339, 0.499, 0.0544], ["Si", 0.4992, 0.8328, 0.0543], ["Si", 0.5003, 0.3334, 0.0548], ["Si", 0.6672, 0.6677, 0.0539], ["Si", 0.8331, 0.9994, 0.054], ["Si", 0.666, 0.1663, 0.0551], ["Si", 0.8325, 0.5, 0.0552], ["Si", 0.0006, 0.8346, 0.0535], ["Si", 0.0003, 0.3322, 0.0551], ["C", 0.1667, 0.5, 0.0682], ["C", 0.3333, 0.8333, 0.0682], ["C", 0.1667, 1.0, 0.0682], ["C", 0.3333, 0.3333, 0.0682], ["C", 0.5, 0.6667, 0.0682], ["C", 0.5, 0.1667, 0.0682], ["C", 0.6667, 0.5, 0.0682], ["C", 0.8333, 0.8333, 0.0682], ["C", 0.6667, 1.0, 0.0682], ["C", 0.8333, 0.3333, 0.0682], ["C", 0.0, 0.6667, 0.0682], ["C", 0.0, 0.1667, 0.0682], ["Si", 0.1667, 0.5, 0.1093], ["Si", 0.3333, 0.8333, 0.1093], ["Si", 0.1667, 1.0, 0.1093], ["Si", 0.3333, 0.3333, 0.1093], ["Si", 0.5, 0.6667, 0.1093], ["Si", 0.5, 0.1667, 0.1093], ["Si", 0.6667, 0.5, 0.1093], ["Si", 0.8333, 0.8333, 0.1093], ["Si", 0.6667, 1.0, 0.1093], ["Si", 0.8333, 0.3333, 0.1093], ["Si", 0.0, 0.6667, 0.1093], ["Si", 0.0, 0.1667, 0.1093], ["C", 0.1667, 0.6667, 0.123], ["C", 0.3333, 0.0, 0.123], ["C", 0.1667, 0.1667, 0.123], ["C", 0.3333, 0.5, 0.123], ["C", 0.5, 0.8333, 0.123], ["C", 0.5, 0.3333, 0.123], ["C", 0.6667, 0.6667, 0.123], ["C", 0.8333, 0.0, 0.123], ["C", 0.6667, 0.1667, 0.123], ["C", 0.8333, 0.5, 0.123], ["C", 0.0, 0.8333, 0.123], ["C", 0.0, 0.3333, 0.123], ["Si", 0.1667, 0.6667, 0.1639], ["Si", 0.3333, 0.0, 0.1639], ["Si", 0.1667, 0.1667, 0.1639], ["Si", 0.3333, 0.5, 0.1639], ["Si", 0.5, 0.8333, 0.1639], ["Si", 0.5, 0.3333, 0.1639], ["Si", 0.6667, 0.6667, 0.1639], ["Si", 0.8333, 0.0, 0.1639], ["Si", 0.6667, 0.1667, 0.1639], ["Si", 0.8333, 0.5, 0.1639], ["Si", 0.0, 0.8333, 0.1639], ["Si", 0.0, 0.3333, 0.1639], ["C", 1.0, 0.5, 0.1775], ["C", 0.1667, 0.8333, 0.1775], ["C", 0.0, 0.0, 0.1775], ["C", 0.1667, 0.3333, 0.1775], ["C", 0.3333, 0.6667, 0.1775], ["C", 0.3333, 0.1667, 0.1775], ["C", 0.5, 0.5, 0.1775], ["C", 0.6667, 0.8333, 0.1775], ["C", 0.5, 1.0, 0.1775], ["C", 0.6667, 0.3333, 0.1775], ["C", 0.8333, 0.6667, 0.1775], ["C", 0.8333, 0.1667, 0.1775], ["Si", 1.0, 0.5, 0.2186], ["Si", 0.1667, 0.8333, 0.2186], ["Si", 0.0, 0.0, 0.2186], ["Si", 0.1667, 0.3333, 0.2186], ["Si", 0.3333, 0.6667, 0.2186], ["Si", 0.3333, 0.1667, 0.2186], ["Si", 0.5, 0.5, 0.2186], ["Si", 0.6667, 0.8333, 0.2186], ["Si", 0.5, 1.0, 0.2186], ["Si", 0.6667, 0.3333, 0.2186], ["Si", 0.8333, 0.6667, 0.2186], ["Si", 0.8333, 0.1667, 0.2186], ["C", 0.1667, 0.6667, 0.2322], ["C", 0.3333, 0.0, 0.2322], ["C", 0.1667, 0.1667, 0.2322], ["C", 0.3333, 0.5, 0.2322], ["C", 0.5, 0.8333, 0.2322], ["C", 0.5, 0.3333, 0.2322], ["C", 0.6667, 0.6667, 0.2322], ["C", 0.8333, 0.0, 0.2322], ["C", 0.6667, 0.1667, 0.2322], ["C", 0.8333, 0.5, 0.2322], ["C", 0.0, 0.8333, 0.2322], ["C", 0.0, 0.3333, 0.2322], ["H", 0.1667, 0.6667, 0.2555], ["H", 0.3333, 0.0, 0.2555], ["H", 0.1667, 0.1667, 0.2555], ["H", 0.3333, 0.5, 0.2555], ["H", 0.5, 0.8333, 0.2555], ["H", 0.5, 0.3333, 0.2555], ["H", 0.6667, 0.6667, 0.2555], ["H", 0.8333, 0.0, 0.2555], ["H", 0.6667, 0.1667, 0.2555], ["H", 0.8333, 0.5, 0.2555], ["H", 0.0, 0.8333, 0.2555], ["H", 0.0, 0.3333, 0.2555], ["Ta", 0.8202, 0.0081, 0.6565], ["O", 0.0633, 0.5148, 0.6989], ["O", 0.6512, 0.3262, 0.6328], ["O", 0.1752, 0.8355, 0.6322], ["Ta", 0.6685, 0.1632, 0.9358], ["O", 0.4087, 0.1964, 0.8422], ["O", 0.6959, 0.8577, 0.6297], ["Ta", 0.8628, 0.3727, 0.8417], ["O", 0.8157, 0.1725, 0.9655], ["O", 0.0055, 0.5042, 0.6316], ["O", 0.1795, 0.0314, 0.8765], ["O", 0.8561, 0.9378, 0.7962], ["Ta", 0.473, 0.6283, 0.8045], ["O", 0.8245, 0.4738, 0.8688], ["Sr", 0.5835, 0.4588, 0.8669], ["O", 0.0759, 0.8366, 0.8405], ["Sr", 0.8441, 0.3302, 0.6651], ["O", 0.1833, 0.0548, 0.6841], ["O", 0.8295, 0.3013, 0.9166], ["O", 0.6167, 0.8889, 0.7417], ["Sr", 0.7029, 0.7235, 0.9317], ["O", 0.1873, 0.832, 0.9631], ["O", 0.7798, 0.7398, 0.8543], ["Ta", 0.2935, 0.99, 0.846], ["O", 0.1757, 0.602, 0.9184], ["O", 0.3176, 0.0154, 0.7391], ["Sr", 0.186, 0.2527, 0.8577], ["O", 0.3726, 0.8953, 0.8666], ["O", 0.5399, 0.4125, 0.7446], ["Sr", 0.8792, 0.7083, 0.8075], ["O", 0.6492, 0.8419, 0.9649], ["Sr", 0.3584, 0.8405, 0.7637], ["O", 0.3315, 0.5672, 0.7751], ["Ta", 0.9935, 0.5996, 0.7236], ["O", 0.9507, 0.2027, 0.7699], ["O", 0.0009, 0.1671, 0.6746], ["Sr", 0.2287, 0.6693, 0.6593], ["O", 0.1766, 0.17, 0.7433], ["Sr", 0.9167, 0.5561, 0.9251], ["O", 0.7879, 0.8663, 0.6861], ["Ta", 0.0194, 0.0774, 0.777], ["O", 0.8469, 0.4555, 0.8078], ["Ta", 0.1538, 0.9951, 0.7242], ["O", 0.7425, 0.1719, 0.8367], ["Sr", 0.1843, 0.005, 0.9319], ["O", 0.6862, 0.0379, 0.6796], ["O", 0.5289, 0.6535, 0.7034], ["Ta", 0.661, 0.3395, 0.7342], ["O", 0.3289, 0.6363, 0.9646], ["O", 0.5943, 0.1838, 0.7595], ["Sr", 0.0547, 0.4497, 0.7834], ["O", 0.6518, 0.0073, 0.9136], ["O", 0.3982, 0.5191, 0.8383], ["Sr", 0.4366, 0.072, 0.6671], ["O", 0.1652, 0.3461, 0.9619], ["O", 0.9529, 0.7989, 0.9067], ["O", 0.0588, 0.4239, 0.838], ["O", 0.331, 0.3546, 0.6787], ["Sr", 0.2489, 0.6168, 0.8679], ["Sr", 0.9597, 0.1596, 0.9264], ["Sr", 0.6608, 0.9501, 0.863], ["O", 0.403, 0.8374, 0.6979], ["O", 0.5232, 0.8184, 0.8116], ["O", 0.7953, 0.6436, 0.6311], ["O", 0.3531, 0.3328, 0.9136], ["O", 0.9244, 0.0295, 0.8757], ["O", 0.4965, 0.981, 0.6297], ["Sr", 0.3284, 0.4325, 0.7275], ["O", 0.5012, 0.49, 0.9644], ["Sr", 0.9807, 0.8069, 0.6608], ["Sr", 0.7234, 0.7105, 0.7404], ["O", 0.4353, 0.6287, 0.9079], ["O", 0.1715, 0.3292, 0.6283], ["Sr", 0.4003, 0.8327, 0.9325], ["O", 0.3503, 0.1874, 0.9654], ["O", 0.8616, 0.4208, 0.7458], ["O", 0.6529, 0.4849, 0.9157], ["O", 0.5074, 0.1785, 0.919], ["Sr", 0.7039, 0.0612, 0.7871], ["Sr", 0.3991, 0.2009, 0.7866], ["O", 0.5171, 0.0245, 0.9659], ["O", 0.1583, 0.1563, 0.8056], ["Ta", 0.5807, 0.8521, 0.7025], ["Ta", 0.1849, 0.2107, 0.6574], ["O", 0.6622, 0.3276, 0.9646], ["O", 0.8371, 0.6574, 0.964], ["O", 0.8337, 0.1592, 0.6292], ["O", 0.6196, 0.277, 0.6963], ["O", 0.3223, 0.9611, 0.8064], ["O", 0.0029, 0.0105, 0.9623], ["O", 0.8019, 0.5666, 0.7103], ["O", 0.6277, 0.6146, 0.7907], ["Ta", 0.2671, 0.4921, 0.9287], ["Ta", 0.963, 0.876, 0.8708], ["O", 0.1054, 0.667, 0.7576], ["O", 0.0761, 0.795, 0.7077], ["O", 0.9892, 0.9029, 0.7516], ["O", 0.3121, 0.1703, 0.6312], ["Ta", 0.4978, 0.3416, 0.9373], ["Sr", 0.6032, 0.4973, 0.6659], ["O", 0.3758, 0.6459, 0.6279], ["O", 0.9966, 0.0126, 0.6314], ["O", 0.1444, 0.3685, 0.8989]]}, "definitions": "The barrier for holes is the channel's valence edge less the insulator's, and that for electrons is the insulator's conduction edge less the channel's. By our own rule, the glass's valence edge passes over one filled level for every 20 anions, which in oxides usually puts it 0.2 to 0.7 eV under the highest, and with nitrogen can put it further. Its conduction edge passes over up to as many empty levels that are spread over fewer than ten atoms.", "run_times": ["r²SCAN and HSE06 on the channel's crystal (8 atoms): 8 s on 16 vCPUs (Intel Xeon).", "melt, quench and vibrations of the glass with PET-MAD, 6 runs (104 atoms): 2,223 to 2,954 s each on 4 vCPUs (AMD EPYC).", "r²SCAN relaxation of the glass in the DFT code, 6 runs (104 atoms): 167 to 684 s each on 16 vCPUs (AMD EPYC).", "levels of the glass in the DFT code, once with HSE06 and twice with dielectric-dependent PBE0, 6 runs (104 atoms): 292 to 450 s each on 16 vCPUs (AMD EPYC).", "melt and quench of the insulator on the channel with PET-MAD, 10 runs (271 atoms): 1,277 to 4,691 s each on 16 vCPUs (AMD EPYC).", "r²SCAN relaxation of the stack in the DFT code, 10 runs (367 atoms): 240 to 507 s each on 16 vCPUs (AMD EPYC)."]}